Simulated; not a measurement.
{"formula": "Ba2Pt6InGe", "space_group": "C2/m", "property": "plasma frequency and Fermi velocity", "method": {"name": "r²SCAN", "program": "The DFT code and BoltzTraP2 26.3.1", "known_error": "In our tests on 28 metals, its plasma frequencies missed the measured ones by 13% in the median and were mostly too high, most of all in the magnets Fe and FeSn, at 1.7 and 2.6 times the measured."}, "notes": ["BoltzTraP2 interpolated the bands from 694 irreducible k-points. The sums over the Fermi surface are at 300 K, without spin–orbit coupling. The plasma frequency is Drude's, unscreened. All electrons are taken to have one mean free path λ, which isn't calculated. Correlations that make electrons heavier are left out."], "values": {"plasma_frequency_eV": 2.89, "rms_fermi_velocity_1e5_m_per_s": 4.6, "resistivity_times_mean_free_path_1e-16_ohm_m2": 30.3, "lowest_plasma_frequency_eV": 2.0, "highest_plasma_frequency_eV": 3.45, "resistivity_times_mean_free_path_along_best_axis_1e-16_ohm_m2": 24.0, "resistivity_times_mean_free_path_along_worst_axis_1e-16_ohm_m2": 49.8}, "structure": {"cell": {"a": 12.449, "b": 5.632, "c": 8.606, "beta": 130.38}, "sites": [["Ba", "4i", 0.2521, 0, 0.8064], ["Pt", "4i", 0.251, 0, 0.3861], ["Pt", "8j", 0.0307, 0.2462, 0.2957], ["In", "2a", 0, 0, 0], ["Ge", "2d", 0, 0.5, 0.5]], "relaxed_in": "r²SCAN", "starting_structure": "a calculated one from the Alexandria database"}, "ground_state": {"method": "r²SCAN", "program": "dft", "energy_above_hull_meV_per_atom": 44, "magnetic_order": "none"}, "notes_on_the_results": {"notes": ["The plasma frequency is 3.45 eV along b, 3.04 at 9° from [10−1] and 2.00 at 18° from [101], with a root mean square of 2.89. On their own k-mesh, these sums have 0.35 states per eV and atom at the Fermi level.", "The resistivity times λ is 24.0 × 10⁻¹⁶ Ω m² along b, 26.8 at 5° from [10−1] and 49.8 at 21° from [101], with a harmonic mean of 30.3."]}, "run_times": {"this_property": ["r²SCAN single point with band energies, 5 runs (10 atoms, 200 k-points): from 8 s (bands at 95 k-points) to 44 s (bands at 694 k-points) on 16 vCPUs, summing to 2.9 min.", "BoltzTraP2, band interpolation and Boltzmann transport, 3 runs (10 atoms): from 3 s (5 bands, 95 irreducible k-points) to 6 s (4 bands, 694 irreducible k-points) on 4 vCPUs (AMD EPYC), summing to 13 s.", "Together these used 47 vCPU-minutes."]}}